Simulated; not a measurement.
{"what": "The passage of one Hf atom through monolayer GaSe with no defect.", "series": ["Metals through monolayer GaSe with no defect (the metal changes)", "Hf through openings in monolayer GaSe (the opening changes)", "Hf through sheets with no defect (the sheet changes)"], "method": "Plane-wave PAW DFT in our DFT code, with a smooth cutoff about 450 eV, Gaussian smearing of 0.01 eV, a dipole correction and a search for lower electronic states at each minimum and top. Structures, and every value that names no other method, are from r²SCAN+rVV10 on Γ alone, at its own lattice constant. The values of HSE06+rVV10, rev-vdW-DF2, RPBE are single points at those structures, and not their own minima or saddles. HSE06's rVV10 has our DFT code's own fitted damping. RPBE has no dispersion. Each value under energies includes the change that r²SCAN+rVV10 gave on a Γ-centred 3×3 k-mesh. The periodic cell is neutral, with one guest, and the sheet free-standing, with no substrate, metal film or field. Energies are static, with no zero-point or thermal terms, and with collinear spin and no spin–orbit coupling.", "search": "The learned potential PET-MAD-S 1.6 proposed the structures: it dropped the atom on up to ten spots of each face (or of one, where they're alike) and put it at 16 random places in the sheet, all within 2.8 Å of the cell's middle, and relaxed 4 ways through, of which 1 had its minima relaxed in DFT. The minima and tops given here were then relaxed in r²SCAN+rVV10, with every atom free and the cell fixed, the tops by a climbing elastic band. The atom was also dropped on any of the usual sites that those lacked in r²SCAN+rVV10 itself. The path is the lowest over all those hops, which may be joined through copies by symmetry. Hops that looked far lower than the highest weren't climbed. No path was tried on which the atom stays behind in place of one of the sheet's, so a lower route may exist. The landings and the path were chosen on the coarser k-mesh. In choosing the deepest minimum, three more within 0.15 eV of the lowest were also compared on the finer one.", "lab_check": "The barriers are unchecked, as we found no measured one for a metal's passage through a known opening. Against related measurements, mostly on supported sheets or bulk crystals, r²SCAN+rVV10 missed two of our marks. Taking a top under the free atom's energy plus 0.3 eV as passable, it gave 4 of 5 reported outcomes (3 of them inferred with DFT's help), but not the only one that was blocked, Au at bilayer silica. For K on graphene it gave a binding 46% (0.46 eV) stronger, and a height just over 7% lower, than those on graphite, against marks of 25% and 7%. It met our marks on 6 bond lengths in graphene's holes (1.2% off on average; 4 are EXAFS fits of N-doped carbon powders) and on adatoms' sites and magnetism (5 of 6 right, but not Co's site).", "known_errors": "The search can miss a lower path or minimum. A second one, with other random starts and twice the effort, moved 5 of 58 random cases' barriers by over 0.1 eV: one down by 0.4 eV (53%), and four up by 8 to 14%. Another learned potential led DFT to a barrier over 0.1 eV lower in 2 of 27 (by 4 to 5%), and to such a deeper minimum in 1 of 28 (by 7% of its binding). Cells about twice as large moved 10 barriers by 0.05 eV on average (1.5% of their mean, but 45% of the smallest), and their binding energies by up to 7%, though the cases that depend most on the k-mesh weren't among them. In 4 cases VASP, on the same structures, differed by up to 0.02 eV in the barrier (at most 8%) and up to 0.13 eV in the binding energy (29% of that one).", "definitions": "A minimum counts if the guest has pulled none of the sheet's atoms from its place, or else only where no other was found. A landing is the lowest such one that an atom dropped from that side relaxed into, which can lie within the sheet, or at which the proposed paths stopped at over 2.9 Å from the middle on that side, if the way from there has the same top. A barrier is the path's top over that landing, so it leaves out the energy to get away again afterwards. The binding energy is the free atom's and the empty sheet's, less that of the deepest minimum that counts, which needn't lie on the path. A height is over the sheet's middle plane, as that lies about the atom. The solid metal is hcp Hf. An atom is out of its place if it has lost over half of its bonds or, except at a landing, if the guest has taken its site. Such exchanges weren't searched for, and can lie much deeper.", "empty_sheet": {"cell": "Ga32Se32", "unstrained_lattice_constant_A": 3.751, "faces_are_alike": true, "widest_straight_channel_radius_to_the_nuclei_A": 2.17, "cell_moment_muB": {"r²SCAN+rVV10": 0.0, "HSE06+rVV10": 0.0, "rev-vdW-DF2": 0.0, "RPBE": 0.0}, "highest_filled_and_lowest_empty_level_from_the_upper_vacuum_eV": {"r²SCAN+rVV10": [-6.15, -3.47], "HSE06+rVV10": [-6.45, -3.37]}}, "free_atom_moment_muB": {"r²SCAN+rVV10": 2.0, "HSE06+rVV10": 2.0, "rev-vdW-DF2": 2.0, "RPBE": 2.0}, "outcome": "A trap lies on the path, out of which the atom has to climb about 3.2 eV in r²SCAN+rVV10, more than the barrier from above. The highest hop stays outside the sheet, on one face, so the crossing itself is easier than the barrier. In r²SCAN+rVV10 the cell's moment is 4 μB at the upper landing and 2 at the top, so the barrier assumes that the spin changes freely on the way.", "energies": {"barrier_from_above_eV": {"r²SCAN+rVV10": 0.06, "HSE06+rVV10": 0.07, "rev-vdW-DF2": 0.08, "RPBE": 0.14}, "binding_energy_eV": {"r²SCAN+rVV10": 3.66, "HSE06+rVV10": 3.54, "rev-vdW-DF2": 3.78, "RPBE": 3.22}, "top_over_the_free_atom_eV": {"r²SCAN+rVV10": -0.98, "HSE06+rVV10": -0.89, "rev-vdW-DF2": -0.95, "RPBE": -0.33}, "top_over_the_deepest_minimum_eV": {"r²SCAN+rVV10": 2.68, "HSE06+rVV10": 2.65, "rev-vdW-DF2": 2.83, "RPBE": 2.88}, "deepest_minimum_over_the_solid_metal_eV": {"r²SCAN+rVV10": 3.03}, "top_over_the_solid_metal_eV": {"r²SCAN+rVV10": 5.7}}, "agreement": {"barrier_from_above": "The 4 functionals span 0.08 eV, and agree on the sign.", "binding_energy": "The 4 functionals span 0.56 eV (15% of r²SCAN+rVV10's value), and agree on the sign.", "top_over_the_free_atom": "The 4 functionals span 0.65 eV (66% of r²SCAN+rVV10's value), and agree on the sign."}, "landing_from_above": {"height_A": 4.0, "nearest_neighbours_A": {"Se": [2.61, 2.65, 2.87]}, "guest_hirshfeld_moment_muB": 2.13, "guest_bader_charge_e": 0.94, "sheet_bonds_opened": ["Ga–Se from 2.46 to 3.22 Å"], "largest_move_of_a_sheet_atom_A": 0.88, "cell_moment_muB": {"r²SCAN+rVV10": 2.0, "HSE06+rVV10": 2.0, "rev-vdW-DF2": 2.0, "RPBE": 2.0}, "highest_filled_and_lowest_empty_level_from_the_upper_vacuum_eV": {"r²SCAN+rVV10": [-4.03, -3.69], "HSE06+rVV10": [-4.26, -3.6]}}, "deepest_minimum": {"height_A": 0.0, "nearest_neighbours_A": {"Ga": [2.66, 2.66, 2.66, 2.66, 2.66, 2.66], "Se": [3.07, 3.07]}, "guest_hirshfeld_moment_muB": 0.0, "guest_bader_charge_e": 1.28, "sheet_bonds_opened": ["Ga–Ga from 2.43 to 3.22 Å", "Ga–Ga from 2.43 to 3.21 Å", "Ga–Ga from 2.43 to 3.23 Å"], "largest_move_of_a_sheet_atom_A": 0.7, "cell_moment_muB": {"r²SCAN+rVV10": 0.0, "HSE06+rVV10": 0.0, "rev-vdW-DF2": 0.0, "RPBE": 0.0}, "highest_filled_and_lowest_empty_level_from_the_upper_vacuum_eV": {"r²SCAN+rVV10": [-5.37, -4.0], "HSE06+rVV10": [-5.62, -3.88]}}, "top_of_the_path": {"height_A": 3.76, "nearest_neighbours_A": {"Se": [2.58, 2.63, 2.85], "Ga": [2.96]}, "guest_hirshfeld_moment_muB": 1.96, "guest_bader_charge_e": 1.0, "sheet_bonds_opened": ["Ga–Se from 2.46 to 3.06 Å"], "largest_move_of_a_sheet_atom_A": 0.93, "cell_moment_muB": {"r²SCAN+rVV10": 2.0, "HSE06+rVV10": 2.0, "rev-vdW-DF2": 2.0, "RPBE": 2.0}, "highest_filled_and_lowest_empty_level_from_the_upper_vacuum_eV": {"r²SCAN+rVV10": [-4.04, -3.72], "HSE06+rVV10": [-4.22, -3.64]}, "energy_of_bending_the_sheet_alone_eV": 1.64}, "lower_minimum_with_an_atom_of_the_sheet_out_of_its_place": {"under_the_deepest_that_counts_eV": 0.69, "height_A": 2.88, "from_the_axis_A": 0.88, "nearest_neighbours_A": {"Se": [2.41, 2.71, 2.71], "Ga": [2.64, 2.64]}, "sheet_bonds_opened": ["Ga–Se from 2.46 to 3.93 Å", "Ga–Se from 2.46 to 3.93 Å"]}, "path": {"about": "From above to below, in r²SCAN+rVV10, without the finer mesh. Energies count from the landing from above, and the images' include the smearing's entropy.", "steps": [{"minimum_eV": 0.0, "height_A": 4.0, "nearest_neighbours_A": {"Se": [2.61, 2.65, 2.87]}}, {"hop": "climbed", "top_eV": 0.02, "images_height_A": [4.0, 3.76, 3.04, 2.88, 2.81, 2.88], "images_eV": [0.0, 0.02, -1.18, -3.15, -2.65, -3.2], "images_cell_moment_muB": [2.0, 2.0, 2.0, 0.0, 0.0, 0.0], "its_dips_relaxed": [{"minimum_eV": -3.2, "height_A": 2.88, "nearest_neighbours_A": {"Se": [2.41, 2.71, 2.71], "Ga": [2.64, 2.64]}}]}, {"minimum_eV": -3.2, "height_A": 2.88, "nearest_neighbours_A": {"Se": [2.41, 2.71, 2.71], "Ga": [2.64, 2.64]}}, {"hop": "a copy of another by symmetry", "top_eV": -2.08, "images_height_A": [2.88, 2.8, 2.58, 2.25, 1.85, 1.78], "images_eV": [-3.2, -3.13, -2.81, -2.3, -2.08, -2.15], "images_cell_moment_muB": [0, 0, 0, 0, 0, 0]}, {"minimum_eV": -2.15, "height_A": 1.78, "nearest_neighbours_A": {"Se": [2.45, 2.8, 2.8, 2.9], "Ga": [2.59, 2.59]}}, {"hop": "a copy of another by symmetry", "top_eV": -1.98, "images_height_A": [1.78, 0.98, 0.89, 0.56, 0.32, -0.08, -0.0], "images_eV": [-2.15, -1.98, -2.21, -2.32, -2.13, -2.3, -2.51], "images_cell_moment_muB": [0, 0, 0, 0, 0, 0, 0], "its_dips_relaxed": [{"minimum_eV": -2.4, "height_A": 0.54, "nearest_neighbours_A": {"Ga": [2.6, 2.6, 2.69, 2.69, 2.9], "Se": [2.84, 2.84, 2.84, 2.85]}}]}, {"minimum_eV": -2.51, "height_A": 0.0, "nearest_neighbours_A": {"Ga": [2.66, 2.66, 2.66, 2.66, 2.66, 2.66], "Se": [3.07, 3.07]}}, {"hop": "climbed", "top_eV": -1.98, "images_height_A": [0.0, 0.08, -0.32, -0.56, -0.89, -0.98, -1.78], "images_eV": [-2.51, -2.3, -2.13, -2.32, -2.21, -1.98, -2.15], "images_cell_moment_muB": [0, 0, 0, 0, 0, 0, 0], "its_dips_relaxed": [{"minimum_eV": -2.4, "height_A": -0.54, "nearest_neighbours_A": {"Ga": [2.6, 2.6, 2.69, 2.69, 2.9], "Se": [2.84, 2.84, 2.84, 2.85]}}]}, {"minimum_eV": -2.15, "height_A": -1.78, "nearest_neighbours_A": {"Se": [2.45, 2.8, 2.8, 2.9], "Ga": [2.59, 2.59]}}, {"hop": "climbed", "top_eV": -2.08, "images_height_A": [-1.78, -1.85, -2.25, -2.58, -2.8, -2.88], "images_eV": [-2.15, -2.08, -2.3, -2.81, -3.13, -3.2], "images_cell_moment_muB": [0, 0, 0, 0, 0, 0]}, {"minimum_eV": -3.2, "height_A": -2.88, "nearest_neighbours_A": {"Se": [2.41, 2.71, 2.71], "Ga": [2.64, 2.64]}}, {"hop": "climbed", "top_eV": 0.02, "images_height_A": [-2.88, -2.81, -2.77, -2.97, -3.76, -4.0], "images_eV": [-3.2, -2.62, -2.99, -1.27, 0.02, 0.0], "images_cell_moment_muB": [0.0, 0.0, 0.0, 0.0, 2.0, 2.0], "its_dips_relaxed": [{"minimum_eV": -3.2, "height_A": -2.88, "nearest_neighbours_A": {"Se": [2.41, 2.71, 2.71], "Ga": [2.64, 2.64]}}]}, {"minimum_eV": 0.0, "height_A": -4.0, "nearest_neighbours_A": {"Se": [2.61, 2.65, 2.87]}}]}, "structures": {"about": "Cartesian positions in Å, from r²SCAN+rVV10, of the guest and of 24 of the sheet's atoms about its way.", "cell": [[15.003, 0.0, 0.0], [-7.501, 12.993, 0.0], [0.0, 0.0, 19.0]], "empty": ["Ga 0.00 2.17 1.22", "Ga 0.00 2.17 -1.22", "Se 1.88 1.08 2.37", "Se 1.88 1.08 -2.37", "Se 0.00 4.33 2.37", "Se 0.00 4.33 -2.37", "Ga 1.88 -1.08 1.22", "Ga 1.88 -1.08 -1.22", "Se 3.75 -2.17 2.37", "Se 3.75 -2.17 -2.37", "Ga 3.75 2.17 1.22", "Ga 3.75 2.17 -1.22", "Se -3.75 -2.17 2.37", "Se -3.75 -2.17 -2.37", "Ga -3.75 2.17 1.22", "Ga -3.75 2.17 -1.22", "Se -1.88 1.08 2.37", "Se -1.88 1.08 -2.37", "Ga 0.00 -4.33 1.22", "Ga 0.00 -4.33 -1.22", "Ga -1.88 -1.08 1.22", "Ga -1.88 -1.08 -1.22", "Se 0.00 -2.17 2.37", "Se 0.00 -2.17 -2.37"], "landing_from_above": ["Hf -0.31 -0.26 3.96", "Ga 0.03 2.26 1.12", "Ga 0.03 2.22 -1.31", "Se 1.74 1.01 2.41", "Se 1.90 1.11 -2.44", "Se 0.01 4.36 2.37", "Se 0.01 4.40 -2.43", "Ga 1.89 -1.13 1.15", "Ga 1.90 -1.05 -1.29", "Se 3.76 -2.16 2.36", "Se 3.78 -2.16 -2.40", "Ga 3.73 2.16 1.26", "Ga 3.73 2.18 -1.19", "Se -3.72 -2.14 2.40", "Se -3.73 -2.14 -2.34", "Ga -3.87 2.23 1.21", "Ga -3.77 2.20 -1.22", "Se -1.84 1.14 2.29", "Se -1.89 1.12 -2.36", "Ga 0.00 -5.17 0.94", "Ga 0.00 -4.31 -1.30", "Ga -1.86 -1.13 1.20", "Ga -1.84 -1.05 -1.23", "Se 0.03 -2.25 2.30", "Se 0.00 -2.11 -2.43"], "deepest_minimum": ["Hf 0.00 -2.16 0.00", "Ga 0.00 2.12 1.23", "Ga 0.00 2.12 -1.23", "Se 1.89 1.17 2.49", "Se 1.89 1.16 -2.49", "Se 0.00 4.32 2.35", "Se 0.00 4.32 -2.35", "Ga 1.83 -1.10 1.61", "Ga 1.83 -1.11 -1.61", "Se 3.82 -2.19 2.49", "Se 3.83 -2.19 -2.49", "Ga 3.74 2.15 1.22", "Ga 3.74 2.15 -1.22", "Se -3.83 -2.20 2.50", "Se -3.82 -2.19 -2.49", "Ga -3.73 2.15 1.22", "Ga -3.73 2.15 -1.22", "Se -1.89 1.16 2.50", "Se -1.89 1.17 -2.50", "Ga 0.00 -4.28 1.60", "Ga 0.00 -4.28 -1.61", "Ga -1.83 -1.11 1.62", "Ga -1.83 -1.11 -1.62", "Se 0.00 -2.17 3.07", "Se 0.00 -2.17 -3.07"], "top_of_the_path": ["Hf -0.40 -0.41 3.71", "Ga 0.03 2.29 1.11", "Ga 0.03 2.23 -1.32", "Se 1.71 1.00 2.41", "Se 1.90 1.11 -2.44", "Se 0.01 4.38 2.38", "Se 0.01 4.40 -2.43", "Ga 1.92 -1.12 1.15", "Ga 1.90 -1.04 -1.28", "Se 3.77 -2.16 2.37", "Se 3.78 -2.15 -2.38", "Ga 3.73 2.17 1.26", "Ga 3.73 2.18 -1.19", "Se -3.73 -2.16 2.42", "Se -3.73 -2.14 -2.33", "Ga -3.89 2.26 1.21", "Ga -3.78 2.21 -1.22", "Se -1.86 1.22 2.26", "Se -1.89 1.11 -2.34", "Ga -0.01 -5.22 0.92", "Ga 0.00 -4.34 -1.31", "Ga -1.86 -1.13 1.24", "Ga -1.86 -1.05 -1.19", "Se 0.10 -2.41 2.14", "Se 0.00 -2.11 -2.39"]}, "run_times": ["relaxation with r²SCAN+rVV10 in our DFT code (4 atoms): 10 s on 8 vCPUs (AMD EPYC).", "starting structures, relaxed by the learned potential PET-MAD-S 1.6 (64 atoms): 26 s on 4 vCPUs (AMD EPYC).", "r²SCAN+rVV10 relaxations in our DFT code, with searches for lower electronic states, 15 runs (64 to 65 atoms): 45 to 734 s each on 16 vCPUs (AMD EPYC, Intel Xeon).", "a search for resting places and paths, by the learned potential PET-MAD-S 1.6 (65 atoms): 1,058 s on 8 vCPUs (AMD EPYC).", "r²SCAN+rVV10 climbing elastic band in our DFT code, with a search for lower electronic states at its top, 4 runs (65 atoms): 523 to 5,694 s each on 16 vCPUs (AMD EPYC, Intel Xeon).", "single points in our DFT code, with searches for lower electronic states, by r²SCAN+rVV10, rev-vdW-DF2, RPBE, 8 runs (1 to 65 atoms): 75 to 2,654 s each on 16 vCPUs (AMD EPYC, AMD EPYC 9755, Intel Xeon, Intel Xeon 6975P-C).", "HSE06+rVV10 single point in our DFT code, started from r²SCAN+rVV10's, with searches for lower electronic states, 3 runs (65 atoms): 28 to 46 s each on one H100.", "single points in our DFT code, with searches for lower electronic states, by r²SCAN+rVV10 (64 atoms): 50 s on 16 vCPUs (AMD EPYC).", "HSE06+rVV10 single point in our DFT code, started from r²SCAN+rVV10's, with searches for lower electronic states, 2 runs (1 to 64 atoms): 18 to 24 s each on one H200.", "r²SCAN+rVV10 relaxation of the solid metal in our DFT code (2 atoms): 29 s on 8 vCPUs (AMD EPYC)."]}